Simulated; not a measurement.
{"formula": "K3Na3ZnF8", "space_group": "R-3m", "property": "orbital make-up of the electronic states", "method": {"name": "r²SCAN, with Löwdin's projections of the states", "program": "our DFT code", "known_error": "In our tests on 61 crystals, our DFT code and VASP agreed within 0.05 eV on a centre and 1 point on a share nine times in ten, but another choice of orbitals often changes a share by 10 to 60% of itself, and typically moves a centre by 0.1 eV, or by 0.3 for an early metal's d and 0.7 for a metal's p."}, "notes": ["Our DFT code projects the states on free atoms' orbitals, made orthogonal by Löwdin's method, and our own script averages over energy, so counts and shares are approximate.", "A shell's centre is the mean energy of the middle 80% of its filled states, over all its element's atoms, and its marks are the means around their 10% and 90% points. Its count includes its share of the bonds, so a formally empty shell has one too.", "What a shell has below the lowest energy that is counted, as in the 2s bands of N, O and F, is left out, so its count can be short.", "In our tests against measurement (in arXiv:1505.05245 and arXiv:2007.11150), r²SCAN put the d states of Zn and Cd 1.6 to 3.2 eV too high.", "Energies are from the valence-band top, and states are counted down to −12 eV, or −17 for K 3p and Zn 3d. A shell may have gaps between its marks, so its centre is a mean and needn't be a level. Weight in a distant band can pull a mark far out, and the centre too.", "The shares of the highest filled and the lowest empty state are means over any states that are degenerate with them. Those within 0.3 eV can differ, since a flatter band nearby can outweigh that state.", "The remaining notes are on the crystal's structure and ground state.", "The gap of a halide in r²SCAN is typically 25 to 35% too narrow, by our tests."], "caution": "Some of these results are doubtful; see the notes after them.", "values": {"filled_shells": {"K 3p": {"electrons_per_atom": 6.0, "centre_eV": -10.62, "lower_mark_eV": -11.0, "upper_mark_eV": -10.4}, "Zn 3d": {"electrons_per_atom": 10.0, "centre_eV": -2.62, "lower_mark_eV": -3.6, "upper_mark_eV": -0.3}, "F 2p": {"electrons_per_atom": 5.8, "centre_eV": -1.54, "lower_mark_eV": -3.0, "upper_mark_eV": -0.8}}, "shares_within_0.3_eV_of_the_valence_band_top_percent": {"F 2p": 63, "Zn 3d": 35, "the rest": 1}, "shares_within_0.3_eV_of_the_conduction_band_bottom_percent": {"F 2p": 2, "the rest": 98}, "shares_of_the_highest_filled_state_percent": {"F 2p": 65, "Zn 3d": 35, "the rest": 1}, "shares_of_the_lowest_empty_state_percent": {"F 2p": 1, "the rest": 99}}, "structure": {"cell": {"a": 6.723, "c": 17.888}, "sites": [["K", "9d", 0.5, 0, 0.5], ["Na", "9e", 0.5, 0, 0], ["Zn", "3a", 0, 0, 0], ["F", "6c", 0, 0, 0.2626], ["F", "18h", 0.1474, 0.8526, 0.0636]], "relaxed_in": "r²SCAN", "starting_structure": "a calculated one from the Alexandria database"}, "ground_state": {"method": "r²SCAN", "program": "our DFT code", "energy_above_hull_meV_per_atom": 48, "magnetic_order": "none"}, "notes_on_the_results": {"notes": ["The highest energy at which K 3p holds most of the states is −10.34 eV, and the next band begins 6.65 eV above that.", "The rest of the states lies in shells that aren't named, such as most elements' outer s, or in no orbital, as between the atoms. At the conduction-band bottom it is so large that the named shells are a poor description. Most metals' empty p shells aren't projected on, so their neighbours' counts and shares take in part of that weight."]}, "run_times": {"this_property": ["Our DFT code, r²SCAN single point with density of states (15 atoms, 5×5×5 k-mesh, 10×10×10 k-mesh for the density of states): 15 s on 16 vCPUs (Intel Xeon)."]}}